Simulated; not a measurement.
{"formula": "Ge0.5Pt0.5O2", "space_group": "P4_2/mnm", "property": "random alloy", "of": {"alloy": "Ge1-xPtxO2", "x": 0.5}, "method": {"name": "r²SCAN on a special quasirandom cell of 60 atoms, at 0 K and without the entropy of mixing; the gap is HSE06's without spin–orbit coupling, from that cell's highest filled level to its lowest empty one", "program": "The DFT code, and icet 4.0 for the arrangement", "known_error": "In our tests on nine compounds of Pd, Pt or Ir without moments, none an oxide, fluoride or chloride, HSE06 missed the measured gap by 0.3 eV on average, either way."}, "notes": ["The gap is that of one small arrangement, whose outermost levels may lie on a few atoms, so it can differ in a larger cell.", "Spin–orbit coupling is left out, which may narrow the gap.", "The distances are means over each shared site's 6 nearest atoms in the structure that is given, and leave out any bond that the cell has formed since."], "caution": "Some of these results are doubtful; see the notes after them.", "structure": {"cell": {"a": 4.475, "c": 3.019}, "sites": [[{"Ge": 0.5, "Pt": 0.5}, "2a", 0, 0, 0], ["O", "4f", 0.3073, 0.3073, 0]], "relaxed_in": "r²SCAN", "starting_structure": "one between the relaxed GeO2 and PtO2, both begun in the structure of GeO2, which is a calculated one from the Materials Project"}, "values": {"band_gap_eV": 2.6, "mixing_energy_meV_per_atom": 2.1, "interaction_parameter_eV_per_shared_site": 0.025, "formation_energy_eV_per_atom": -1.2, "net_spin_moment_μB_per_atom": 0.0, "density_g_per_cm3": 9.11, "volume_Å3_per_atom": 10.07, "volume_above_vegards_law_percent": -0.1, "mean_lengths_of_the_given_structures_bonds_Å": {"Ge–O": 1.91, "Pt–O": 1.99}}, "ground_state": {"method": "r²SCAN", "program": "dft", "energy_above_hull_meV_per_atom": 21}, "notes_on_the_results": {"notes": ["The cell didn't keep the structure that is given, since the atoms of one kind of site moved 0.14 Å together, so its values are those of a distorted form.", "By a learned potential, PtO2 would distort in this structure and gain 26 meV per atom. Its energy and volume leave that out, while the alloy's cell was free to distort, so the mixing energy may be too low, and the departure from Vegard's law may be the distortion's.", "Among measured and predicted phases the hull is of GeO2 (P4_2/mnm) and PtO2 (Pnnm), and lies 19 meV per atom below the end members in this structure, from which the mixing energy is taken.", "Neither end member was found to have moments, and the cell was started with parallel spins on Pt. Another cell, which was started without spin, gave a mixing energy of 2.1 meV per atom, at x = 0.5. No other start was tried, so a lower state may exist.", "The cell ended with next to no moment.", "The structure is the supercell's average, in GeO2's symmetry, and the atoms lie up to 0.30 Å from its sites. A learned potential took the relaxation's first steps, and DFT finished it.", "The formation energy is relative to diamond Ge, fcc Pt and O₂ molecules.", "Another structure of this formula, one from Alexandria in space group C2/m, lies 77 meV per atom above the crystal."]}, "run_times": {"this_property": ["r²SCAN single point, 2 runs (6 atoms): 5 s (648 k-points) and 6 s (160 k-points, spin-polarised) on 4 vCPUs (AMD EPYC).", "r²SCAN relaxation (6 atoms, 160 k-points, 7 steps): 8 s on 4 vCPUs (AMD EPYC).", "r²SCAN single point with band energies, 2 runs (6 atoms, 160 k-points): 4 s (bands at 3 k-points) and 6 s (bands at 118 k-points) on 4 vCPUs (AMD EPYC).", "The learned potential PET-MAD, first guess at the structure, which DFT may not use (6 atoms): 12 s on 4 vCPUs (AMD EPYC).", "r²SCAN single point, 12 runs: from 5 s (6 atoms, 300 k-points, light settings) to 15 s (12 atoms, 160 k-points, spin-polarised, light settings) on 4 vCPUs (AMD EPYC), summing to 97 s.", "r²SCAN single point, 2 runs (60 atoms, 180 k-points): 2.6 to 3.3 min each on 16 vCPUs (AMD EPYC).", "r²SCAN relaxation (6 atoms, 512 k-points, 6 steps): 10 s on 4 vCPUs (AMD EPYC).", "r²SCAN relaxation, 3 runs (60 atoms, 80 k-points, 7 steps): from 2.9 min to 6.2 min (spin-polarised) on 16 vCPUs (AMD EPYC), summing to 15 min.", "r²SCAN single point with band energies, 3 runs (6 atoms, 648 k-points): from 7 s (bands at 29 k-points) to 11 s (bands at 301 k-points) on 4 vCPUs (AMD EPYC), summing to 25 s.", "r²SCAN single point with band energies, 4 runs: from 6 s (6 atoms, 648 k-points, bands at 955 k-points) to 1.7 min (60 atoms, 18 k-points, bands at 97 k-points) on 16 vCPUs (AMD EPYC), summing to 3.5 min.", "The learned potential PET-OMat, relaxations of the shaken end members, with the choice of their supercell (60 atoms): 48 s on 4 vCPUs (AMD EPYC).", "icet and the learned potential PET-OMat, search for a special quasirandom structure, and its relaxation to start DFT from (60 atoms): 62 s on 4 vCPUs (AMD EPYC).", "HSE06 single point with band energies (60 atoms, 18 k-points, bands at 3 k-points): 98 s on 32 vCPUs (AMD EPYC).", "Together these used 7.6 vCPU-hours.", "Its runs, timed or not, include those on its pure end members."]}}